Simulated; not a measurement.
{"formula": "Zr2Ni2Pd2InAl", "space_group": "P-4m2", "property": "relaxed structure and formation energy", "method": {"name": "r²SCAN", "program": "dft", "known_error": "On alloys and other crystals with few anions or none in our tests, it missed measured formation enthalpies by 0.05 eV per atom and volumes by 1.5% on average. Its competing phases and elements may have used any of our builds. Put on one zero, their energies agreed within 0.13 meV per atom in nine of ten, but about one magnetic run in fifty ended in another state."}, "notes": ["A learned potential took the relaxation's first steps, and DFT finished it. No distortion of lower symmetry was looked for, except any that an order of spins or orbitals brings, so the crystal may be unstable against one.", "The hull is built from a list of measured and predicted phases of these elements, in the same method. Most of those were relaxed by a learned potential and then loosely by DFT, which in a few left the potential's cell as it was.", "In our tests the cohesive energies of 22 transition metals missed by 0.4 eV per atom on average, and a compound carries its elements' errors in proportion.", "The states at the Fermi level are averaged over about 0.1 eV.", "A label such as Zr1 counts that element's sites, in the structure's order.", "Our list of phases has no other structure of this formula, so none was compared."], "values": {"formation_energy_eV_per_atom": -0.626, "energy_above_hull_meV_per_atom": 69, "cohesive_energy_eV_per_atom": 4.99, "band_gap_eV": 0.0, "states_at_fermi_level_per_eV_per_atom": 0.69, "unenhanced_sommerfeld_coefficient_mJ_per_K2_per_mol_of_atoms": 1.62, "density_g_per_cm3": 8.46, "volume_Å3_per_atom": 16.05, "magnetic_order": "none", "dimensions_of_bonding": 3, "is_polar": false, "nearest_neighbours_Å": {"Ni–Al": 2.69, "Zr–Ni": 2.69, "Zr–Pd": 2.69, "Pd–In": 2.82}, "neighbours": {"Zr1": "4 Pd at 2.82 Å, 4 Ni at 2.82 Å, 4 In at 3.17 Å and 2 Al at 3.20 Å", "Zr2": "4 Ni at 2.69 Å, 4 Pd at 2.69 Å, 4 Al at 3.17 Å and 2 In at 3.20 Å", "Ni": "4 Zr (2 at 2.69 and 2 at 2.82 Å), 2 Al at 2.69 Å, 2 In at 2.82 Å and 5 Pd (1 at 2.99 and 4 at 3.17 Å)", "Pd": "4 Zr (2 at 2.69 and 2 at 2.82 Å), 2 Al at 2.69 Å, 2 In at 2.82 Å and 5 Ni (1 at 2.99 and 4 at 3.17 Å)", "In": "4 Pd at 2.82 Å, 4 Ni at 2.82 Å and 6 Zr (4 at 3.17 and 2 at 3.20 Å)", "Al": "4 Ni at 2.69 Å, 4 Pd at 2.69 Å and 6 Zr (4 at 3.17 and 2 at 3.20 Å)"}, "lowest_mixture_of_other_formulas": [{"formula": "Ni2ZrAl", "space_group": "P6_3/mmc", "share_of_atoms": 0.5, "formation_energy_eV_per_atom": -0.639, "structure_is_from": "OQMD"}, {"formula": "Pd2ZrIn", "space_group": "Fm-3m", "share_of_atoms": 0.5, "formation_energy_eV_per_atom": -0.752, "structure_is_from": "the Materials Project"}], "energy_above_that_mixture_meV_per_atom": 69}, "structure": {"cell": {"a": 4.477, "c": 6.406}, "sites": [["Zr", "1a", 0, 0, 0], ["Zr", "1c", 0.5, 0.5, 0.5], ["Ni", "2g", 0, 0.5, 0.2668], ["Pd", "2g", 0, 0.5, 0.7332], ["In", "1b", 0.5, 0.5, 0], ["Al", "1d", 0, 0, 0.5]], "relaxed_in": "r²SCAN", "before_relaxation": {"source": "a calculated one from the Open Quantum Materials Database", "space_group": "P-4m2", "cell": {"a": 4.524, "c": 6.424}, "sites": [["Zr", "1a", 0, 0, 0], ["Zr", "1c", 0.5, 0.5, 0.5], ["Ni", "2g", 0, 0.5, 0.2619], ["Pd", "2g", 0, 0.5, 0.7307], ["In", "1b", 0.5, 0.5, 0], ["Al", "1d", 0, 0, 0.5]]}}, "notes_on_the_results": {"notes": ["The formation energy is relative to ω-Zr (lower in r²SCAN than its usual form), ferromagnetic fcc Ni, fcc Pd (ferromagnetic in r²SCAN, unlike the real metal; the moments lower that metal by about 10 meV per Pd atom), tetragonal In and fcc Al.", "No lower state came from starting with parallel or opposed spins."]}, "run_times": {"relaxation_and_ground_state": ["The learned potential PET-OMat, first guess at the structure, which DFT may not use (8 atoms): 9 s on 4 vCPUs (AMD EPYC).", "r²SCAN single point, 9 runs: from 10 s (8 atoms, 256 k-points, light settings) to 53 s (16 atoms, 128 k-points, spin-polarised, light settings) on 4 vCPUs, summing to 3.6 min.", "r²SCAN single point, 2 runs (16 atoms, 128 k-points, spin-polarised, light settings): 14 to 22 s each on 16 vCPUs.", "r²SCAN relaxation (8 atoms, 294 k-points, 5 steps): 23 s on 4 vCPUs (Intel Xeon).", "r²SCAN relaxation (8 atoms, 720 k-points, 4 steps): 12 s on 16 vCPUs (AMD EPYC).", "r²SCAN single point with band energies (8 atoms, 384 k-points, bands at 179 k-points): 26 s on 4 vCPUs (Intel Xeon).", "Together these used 31 vCPU-minutes."]}}